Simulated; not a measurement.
{"property": "capture of carriers at a defect's level", "host": "bixbyite Y₂O₃", "formula": "Y2O3", "space_group": "Ia-3", "defect": "Ni on a site of Y", "symbol": "Ni_Y", "level": "(-2/-3)", "lies_on": "site 2 of Y's 2 kinds (6 O at a mean 2.28 Å in the crystal)", "method": "Every value is calculated by DFT, and not measured, in our plane-wave PAW DFT code. Each is under its method's name: the screened hybrid HSE06; DD-r²SCAN, which is r²SCAN with a share of 1/ε∞ = 0.267 of unscreened exact exchange; the middle-range hybrid HISS; or plain r²SCAN, whose gap is too narrow. The cell has 160 sites, on r²SCAN's lattice, with one mean-value k-point and smooth cutoffs centred on 510 eV (HSE06 and HISS) and 540 eV (DD-r²SCAN and r²SCAN). Each charge's start came from a search of many sites, shapes and spins in r²SCAN and HSE06. HSE06 relaxed those starts. To find two states that a downhill path joins, one charge's structure is then given the other charge and relaxed. Each method relaxed both states at those spins, and followed each along the line through the minima, with closed shells kept unpolarised. Lower electronic states were searched for at both minima's structures, and not at the other points. The points take a looser SCF tolerance than the default, which moved a test's energy by under 0.2 meV. Where the carrier leaves its orbital on the defect, the difference of the two curves is extended as a straight line. Levels have Kumagai and Oba's correction (Phys. Rev. B 89, 195205), and count from that method's own band edges. The ions beyond the cell are added, as a second vibration that a point charge displaces, to the relaxation energies, Huang–Rhys factors, light, barriers and cross-sections. Cross-sections follow Alkauskas, Yan and Van de Walle (Phys. Rev. B 90, 075202), on each method's anharmonic curves. All take HSE06's electron–phonon coupling with the bands within 26 meV of the edge, uncorrected for the cell's charge, and a point charge's Sommerfeld factor at HSE06's harmonic mean mass. That analysis is by our own code. There is no spin–orbit coupling, dispersion term, vibrational entropy or narrowing of the gap by vibrations.", "lab_check": {"result": "This kind missed most of the marks that were set before it was compared with measurements. Only its levels passed. The figures are HSE06's, mostly for Si, Ge and GaN, and no gate oxide or silicon nitride was checked.", "levels": "Passed in HSE06 and DD-r²SCAN, and missed in the other two. 55 of 57 were found, and missed by 0.13 eV on average (10% of the gap), and by up to 0.67. DD-r²SCAN's missed by 0.13, HISS's by 0.18 and r²SCAN's by 0.28. Differences within a host missed by 0.14 eV, which is 90% of their mean size, though those over 0.2 eV had the right sign in 93% of pairs. The only three in oxides (Ga₂O₃ and ZnO) were all about 0.4 eV too shallow (34 to 71% of their depth). HSE06's gaps of GaN and AlN are 8% too narrow, and the other hybrids' 5 to 16% too wide. Oxides' gaps may be further off.", "relaxation_energies": "Missed. 20 were too large by 0.17 eV on average (53% of the measured mean), as an offset and not a factor, and the other hybrids' were larger still. In GaN about 0.07 eV of that comes from how the measured ones are defined. Changes within a host were good to 28%, and those over 0.1 eV had the right sign in 96% of pairs. Ten phonon energies were 37% too low, largely as they leave out the ions beyond the cell.", "light": "Missed. All 16 energies were too low, by 0.45 eV on average (17%; DD-r²SCAN's missed by 12% and HISS's by 11%) and by up to 1.3 in ZnO, though changes over 0.2 eV within a host all had the right sign. Ten widths in GaN were within 11% on average, but their order was unreliable.", "cross_sections": "Missed badly. 30 of 44 got a value. The 16 that release under three times their relaxation energy were off by a median factor of 10, and by up to 10⁵. The other 14 were off by a median factor of about 6,000, and by up to 10¹⁰ or more, nearly all too low, as were all 7 at attractive centres.", "barriers": "Missed. The cross-sections' own had a value for only 11, which missed by 0.02 eV on average, or as much as their size. Of the 16 classical barriers on the curves, 8 were under 0.1 eV, and the rest were 0.12 to 2.3 eV. So a high barrier or a small cross-section here doesn't show that the real capture is slow."}, "known_error": "A random sample, of 69 levels of 25 defects, was repeated in HSE06 in a cell about twice as large, at one k-point. In gaps over 2 eV the levels moved by 0.3% of the gap on average, the relaxation energies by 1.5% of their mean and the barriers by 5% of theirs. In narrower gaps those were 1.3%, 7% and 27%, the last mostly in a few cases. Cross-sections typically moved under twofold, but at worst by over 10⁵ (in Ge). By the later, fuller set of those repeats, about one in nine distances between the minima, and one in seven Huang–Rhys factors, moved by 10% or more. Searching 26 crossings in all coordinates changed their barriers by about 20% of their mean, and lowered 5 by over 0.1 eV. In a small cell, VASP's HSE06 repeated 172 sums of the two relaxation energies to 0.3% of their mean in the wider gaps, and to 0.5% in the narrower. In one more it ended in another electronic state, and was 55% higher. A barrier that rests on an extended curve is rough. Searching 47 defects again, with three times the random moves, found a state that was over 0.1 eV lower at 5 of their 154 stable charges (3%), all in oxides.", "definitions": "Q is the mass-weighted distance along the straight line from the higher charge's minimum (x = 0) to the lower's (x = 1). A charge's relaxation energy is its energy at the other's structure above its own minimum. Its phonon energy is from the cell's curvature along Q about that minimum, and its Huang–Rhys factor counts the phonons in its relaxation. A barrier on the curves is the least classical energy at which the two states meet, with the carrier at its band's edge. Tunnelling or a crossing off the line can make a real activation energy far lower, and a repulsive centre's field adds to it. Marcus's is (released − λ)²/4λ, for the mean relaxation energy λ, where the two are within twofold. A capture is inverted if it releases more than the final charge's relaxation energy. Light's energies are vertical ones, between the level and that band's edge. They're given where they lie in the gap and both charges keep the carrier on the defect, and don't show that it glows. A width is at half height, for a Gaussian. It takes one vibration along the line for all those in the cell, and so is narrower than they would give wherever soft and stiff ones both take part. A cross-section is for direct capture by many phonons alone, into one final structure, and is the coefficient over √(3kT/m), with the density-of-states mass. It leaves out capture through excited or hydrogen-like states, other vibrations, Auger capture and light, so a real one can be far larger. The carrier is taken to be in its band, though many oxides trap holes by themselves. A host's atom between the sites, with an empty site beside it, has sometimes just swung aside by about 1 Å, with its bonds whole. A small v is a vacancy.", "notes_with_values_in_HSE06_unless_they_name_another_method": ["In this host HSE06 traps a hole with no defect, about 0.13 eV from its band's edge. So a defect binds one only by as much as its level is deeper than that.", "Some of these results are doubtful; see the notes after them."], "band_gap_eV": {"HSE06": 5.66, "DD-r²SCAN": 6.82, "HISS": 6.42, "r²SCAN": 4.67}, "level_above_valence_band_eV": {"HSE06": 5.68, "DD-r²SCAN": 6.63, "HISS": 6.61, "r²SCAN": 4.52}, "distance_between_the_minima_u½Å": {"HSE06": 5.35, "DD-r²SCAN": 4.68, "HISS": 5.39, "r²SCAN": 5.15}, "longest_move_of_an_atom_Å": {"HSE06": 0.61, "DD-r²SCAN": 0.54, "HISS": 0.62, "r²SCAN": 0.6}, "part_of_each_relaxation_energy_from_ions_beyond_the_cell_eV": 0.29, "states": [{"charge": -2, "net_spin_μB": 1, "structure_in_HSE06": "One Ni lies 0.97 Å from a 6-fold site of Y, with 3 O at 2.01 to 2.05 Å.", "relaxation_energy_eV": {"HSE06": 1.41, "DD-r²SCAN": 1.48, "HISS": 1.49, "r²SCAN": 1.38}, "phonon_energy_meV": {"HSE06": 26, "DD-r²SCAN": 28, "HISS": 26, "r²SCAN": 27}, "Huang_Rhys_factor": {"HSE06": 47.0, "DD-r²SCAN": 47.0, "HISS": 50.0, "r²SCAN": 44.0}}, {"charge": -3, "net_spin_μB": 0, "structure_in_HSE06": "One Ni lies between the sites, with 2 O at 1.88 to 1.90 Å and 2 Y at 2.88 to 2.92 Å. A 6-fold site of Y is empty, 1.30 Å from the Ni.", "relaxation_is_a_rough_one_from_an_extended_curve_in": "DD-r²SCAN", "relaxation_energy_eV": {"HSE06": 1.65, "DD-r²SCAN": 1.3, "HISS": 1.79, "r²SCAN": 1.33}, "phonon_energy_meV": {"HSE06": 23, "DD-r²SCAN": 22, "HISS": 24, "r²SCAN": 22}, "Huang_Rhys_factor": {"HSE06": 63.0, "DD-r²SCAN": 49.0, "HISS": 68.0, "r²SCAN": 51.0}}], "electron_capture": {"reaction": "Ni_Y(-2) + e⁻ → Ni_Y(-3)", "centre": "repulsive", "energy_released_eV": {"HSE06": -0.02, "DD-r²SCAN": 0.19, "HISS": -0.19, "r²SCAN": 0.15}, "Marcus's_barrier_eV": {"HSE06": 0.39, "DD-r²SCAN": 0.26, "HISS": 0.51, "r²SCAN": 0.27}, "absorbed_light_that_frees_the_carrier_eV": {"HSE06": 1.39, "DD-r²SCAN": 1.66, "HISS": 1.3, "r²SCAN": 1.52}, "doubts_on_the_cross_section": "The coupling along the line is very weak, as it is where symmetry forbids it, so other vibrations, or a band just past the edge, may carry the capture. The coupling is that of one of several orbitals of nearly the same energy, so the carrier's own may differ.", "direct_multiphonon_cross_section_at_300_K_cm²": {"HSE06": "under 1e-24", "DD-r²SCAN": "under 1e-24", "HISS": "under 1e-24", "r²SCAN": "under 1e-24"}, "in_HSE06": {"coupling_eV_per_u½Å": 0.0014, "coupling_taken_at": "Ni_Y(-3)", "Sommerfeld_factor_at_300_K": 0.00042}}, "hole_capture": {"reaction": "Ni_Y(-3) + h⁺ → Ni_Y(-2)", "centre": "attractive", "energy_released_eV": {"HSE06": 5.68, "DD-r²SCAN": 6.63, "HISS": 6.61, "r²SCAN": 4.52}, "barrier_rests_on_an_extended_curve_in": "HSE06, DD-r²SCAN, HISS and r²SCAN", "barrier_on_the_curves_eV": {"HSE06": "over 2.5", "DD-r²SCAN": "over 2.5", "HISS": "over 2.5", "r²SCAN": "over 2.5"}, "Marcus's_barrier_eV": {"HSE06": "over 2.5", "DD-r²SCAN": "over 2.5", "HISS": "over 2.5", "r²SCAN": 1.85}, "emitted_light_eV": {"HSE06": 4.27, "DD-r²SCAN": 5.15, "HISS": 5.12, "r²SCAN": 3.15}, "its_width_at_0_K_eV": {"HSE06": 0.45, "DD-r²SCAN": 0.48, "HISS": 0.46, "r²SCAN": 0.44}, "doubts_on_the_cross_section": "In HSE06 the capture releases over three times its relaxation energy, where one vibration gives far too little, and other routes usually take over. The coupling is that of one of several orbitals of nearly the same energy, so the carrier's own may differ. An attractive centre often captures much faster through its hydrogen-like states.", "direct_multiphonon_cross_section_at_300_K_cm²": {"HSE06": "under 1e-24", "DD-r²SCAN": "under 1e-24", "HISS": "under 1e-24", "r²SCAN": "under 1e-24"}, "in_HSE06": {"coupling_eV_per_u½Å": 0.015, "coupling_taken_at": "Ni_Y(-3)", "Sommerfeld_factor_at_300_K": 60.0}}, "agreement_between_methods": {"the_level_lies": {"outside the gap": "HSE06 and HISS", "in the gap's upper half": "DD-r²SCAN and r²SCAN"}, "the_lower_barrier_on_the_curves_is": {"the electron's": "HSE06, DD-r²SCAN, HISS and r²SCAN"}, "the_electron's_capture_is": {"not inverted": "HSE06, DD-r²SCAN, HISS and r²SCAN"}, "the_hole's_capture_is": {"inverted": "HSE06, DD-r²SCAN, HISS and r²SCAN"}, "range_of_λ_among_the_hybrids_as_percent_of_its_mean": 17}, "atoms_in_HSE06": {"orbital_that_takes_the_carrier": "By Löwdin's projections at x = 0.5 and one k-point, which can make like atoms differ, it has 87% on Ni1 (mostly d), and 0% on the half of the atoms that is furthest from the defect.", "bonds_and_near_distances_that_change_most_Å_from_-2_to_-3": ["O3–Ni1 2.053 → 2.863", "Y1–Ni1 3.205 → 2.877", "Y2–Ni1 3.226 → 2.917", "O2–Ni1 2.010 → 1.880", "O1–Ni1 2.007 → 1.897", "Y3–O3 2.230 → 2.123"], "columns": "atom | place at x = 0, in Å from the defect's middle | move to x = 1, in Å | moments at x = 0 and 1, in μB | Bader charges likewise", "nearest_atoms": ["Ni1 | 0.00 0.00 0.00 | -0.14 -0.57 0.17 | 1.02 0.00 | 0.66 0.08", "O1 | -1.43 -0.79 -1.17 | -0.02 -0.02 -0.02 | 0.01 0.00 | -1.44 -1.42", "O2 | 1.05 -0.45 1.65 | -0.03 0.01 -0.01 | 0.01 0.00 | -1.43 -1.41", "O3 | 1.04 1.63 -0.70 | 0.08 0.20 -0.07 | 0.02 0.00 | -1.44 -1.43", "O4 | -2.00 -1.08 1.90 | -0.16 -0.02 0.10 | 0.01 0.00 | -1.47 -1.46", "Y1 | -0.22 -2.38 -2.13 | 0.05 0.00 0.06 | -0.02 0.00 | 2.21 2.18", "Y2 | 2.37 -2.03 0.81 | -0.06 0.00 -0.04 | -0.02 0.00 | 2.21 2.18", "Y3 | 2.37 3.21 0.14 | 0.03 0.05 -0.01 | 0.00 0.00 | 2.23 2.21"]}, "curves_in_HSE06": {"columns": "x | Q in u½Å | the cell's energy in eV above its own minimum, of Ni_Y(-2) | of Ni_Y(-3). Brackets mark a point that the curve leaves out, as one charge's electrons are changing their state there or before it, and a dash one that wasn't obtained.", "points": ["-0.70 | -3.75 | 2.609 | –", "-0.57 | -3.05 | 1.469 | (2.973)", "-0.42 | -2.26 | 0.654 | (2.345)", "-0.29 | -1.54 | 0.254 | (1.992)", "0.00 | 0.00 | 0.000 | 1.357", "0.17 | 0.89 | 0.051 | 1.003", "0.33 | 1.78 | 0.176 | 0.678", "0.50 | 2.68 | 0.350 | 0.400", "0.67 | 3.57 | 0.553 | 0.186", "0.83 | 4.46 | 0.801 | 0.048", "1.00 | 5.35 | 1.116 | 0.000", "1.29 | 6.88 | 1.846 | 0.155", "1.56 | 8.34 | 2.768 | 0.611", "1.84 | 9.84 | (3.914) | 1.397", "2.14 | 11.46 | (5.286) | 2.569"]}, "host_crystal": {"primitive_cell_Å": ["5.3045 5.3045 5.3045", "5.3045 -5.3045 -5.3045", "-5.3045 5.3045 -5.3045"], "supercell_matrix": [[-1, 1, 0], [0, -1, 1], [1, 2, 1]], "nearest_image_Å": 15, "means_over_directions_in_r²SCAN": {"optical_permittivity": 3.75, "static_permittivity": 12.8, "mean_longitudinal_optical_phonon_meV": 74}, "masses_of_one_band_and_valley_in_HSE06": {"electron": {"density_of_states": 0.52, "harmonic_mean": 0.52}, "hole": {"density_of_states": 2.9, "harmonic_mean": 2.5}}}, "notes_on_the_results": {"notes_with_values_in_HSE06_unless_they_name_another_method": ["This Ni_Y(-3) lies 0.35 eV above the lowest that was found at that charge, and so is metastable. The level between the two charges' lowest states is at 5.33 eV from the valence band's edge.", "In Ni_Y(-3), Ni has left its site.", "At its own structure Ni_Y(-3) has a lower electronic state than the one whose values are given: by 0.05 eV in HISS (net spin 0 μB).", "At the other charge's structure Ni_Y(-3) has a lower electronic state than the one whose values are given: by 0.65 eV in HSE06 (net spin 2 μB), 0.92 eV in HISS (net spin 0 μB) and 0.17 eV in r²SCAN (net spin 0 μB).", "In HSE06 and HISS the level lies outside the gap, so one of the two charges would give up its carrier to a band.", "In HSE06 and HISS an atom moves by over 0.6 Å, so one straight vibration describes the change only roughly.", "With no defect, this host traps electrons in HSE06, and this level is little deeper than that, if at all. "]}, "run_times": ["HSE06 relaxation and search for lower electronic states in our DFT code, 4 runs (160 atoms): 42 to 72 s each on one H100.", "HSE06 in our DFT code: both charges' relaxations, the points of both curves, and the searches for lower electronic states (160 atoms): 410 s on one H100.", "HSE06 relaxation of the perfect supercell, and band edges in the primitive cell, in our DFT code (160 atoms): 20 s on one H200.", "HSE06 electron–phonon couplings with the band edges in our DFT code (160 atoms): 152 s on one H100.", "DD-r²SCAN in our DFT code: both charges' relaxations, the points of both curves, and the searches for lower electronic states (160 atoms): 751 s on one H100.", "DD-r²SCAN relaxation of the perfect supercell, and band edges in the primitive cell, in our DFT code (160 atoms): 20 s on one H200.", "HISS in our DFT code: both charges' relaxations, the points of both curves, and the searches for lower electronic states (160 atoms): 626 s on one H100.", "HISS relaxation of the perfect supercell, and band edges in the primitive cell, in our DFT code (160 atoms): 37 s on one H200.", "r²SCAN in our DFT code: both charges' relaxations, the points of both curves, and the searches for lower electronic states (160 atoms): 2,216 s on 32 vCPUs (AMD EPYC 9755).", "r²SCAN relaxation of the perfect supercell, and band edges in the primitive cell, in our DFT code (160 atoms): 18 s on 32 vCPUs (AMD EPYC)."]}